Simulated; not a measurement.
{"formula": "SrSn", "space_group": "Cmcm", "property": "Bader charges", "method": {"name": "r²SCAN, with Bader's analysis of the density", "program": "our DFT code", "known_error": "In our tests on over 100 crystals, our DFT code's and VASP's mean charges of an element differed by 0.01 e in the median, and by about 0.3 e at most, in perchlorates, where our DFT code's match a calculation with all the electrons."}, "notes": ["A Bader charge is not an oxidation state: in a salt it's usually smaller, and in an alloy it also counts how the atoms share the space.", "Our own script averages the atoms' charges, and gives any maximum of the density on a bond between two like atoms of a non-metal or metalloid to those atoms.", "Electrons between the atoms, as in an electride, count as an atom's unless the density has a maximum there.", "The values leave out spin–orbit coupling."], "values": {"mean_charges_e": {"Sr": 1.34, "Sn": -1.34}, "mean_basin_volumes_Å3": {"Sr": 22.7, "Sn": 47.1}}, "structure": {"cell": {"a": 5.095, "b": 12.083, "c": 4.533}, "sites": [["Sr", "4c", 0, 0.135, 0.25], ["Sn", "4c", 0, 0.4212, 0.25]], "relaxed_in": "r²SCAN", "starting_structure": "a measured one from the Crystallography Open Database"}, "ground_state": {"method": "r²SCAN", "program": "our DFT code", "energy_above_hull_meV_per_atom": 0, "magnetic_order": "none"}, "run_times": {"this_property": ["Our DFT code, r²SCAN single point with Bader charges (4 atoms, 1,600 k-points): 9 s on 4 vCPUs (AMD EPYC)."]}}